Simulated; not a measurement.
{"formula": "InRh3Te5", "space_group": "P2/m", "property": "band gap", "method": {"name": "HSE06, without phonons or spin–orbit coupling, but for the values that name the coupling", "program": "dft", "known_error": "In our tests HSE06 closed several narrow gaps, of up to 0.3 eV, and an optical one of 0.75 eV. A zero can also be false where the real crystal has a lower symmetry."}, "notes": ["The calculation keeps the crystal's symmetry, so it could miss a gap that needs orbitals or charges to order, or atoms to pair."], "values": {"band_gap_eV": 0.0, "band_gap_with_spin_orbit_eV": 0.0}, "structure": {"cell": {"a": 5.46, "b": 3.981, "c": 19.497, "beta": 91.43}, "sites": [["In", "2m", 0.2318, 0, 0.2133], ["Rh", "1a", 0, 0, 0], ["Rh", "1h", 0.5, 0.5, 0.5], ["Rh", "2m", 0.0077, 0, 0.664], ["Rh", "2n", 0.4732, 0.5, 0.837], ["Te", "2m", 0.1981, 0, 0.8776], ["Te", "2m", 0.2188, 0, 0.5432], ["Te", "2n", 0.2728, 0.5, 0.7156], ["Te", "2n", 0.2851, 0.5, 0.0472], ["Te", "2n", 0.2853, 0.5, 0.3744]], "relaxed_in": "r²SCAN", "starting_structure": "a guess, made by putting other elements into another crystal's structure, and relaxing or resizing it with learned potentials"}, "ground_state": {"method": "r²SCAN", "program": "dft", "energy_above_hull_meV_per_atom": 0, "band_gap_eV": 0.0, "band_gap_with_spin_orbit_eV": 0.0, "magnetic_order": "none"}, "notes_on_the_results": {"notes": ["When HSE06 is made self-consistent with spin–orbit coupling, there is still no gap."]}, "run_times": {"this_property": ["HSE06 single point with band energies (18 atoms, 50 k-points, bands at 9 k-points): 66 s on 32 vCPUs (AMD EPYC).", "HSE06 single point (18 atoms, 50 k-points): 25 s on 32 vCPUs (AMD EPYC).", "r²SCAN+SOC single point with band energies (18 atoms, 60 k-points, with a search for the band edges over many further k-points): 35 s on 16 vCPUs (AMD EPYC).", "HSE06+SOC single point with band energies (18 atoms, 50 k-points, bands at 4 k-points): 20 min on 8 vCPUs (AMD EPYC).", "Together these used 3.6 vCPU-hours."]}}